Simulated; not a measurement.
{"formula": "RbLaW2O8", "space_group": "C2/m", "property": "infrared spectrum", "method": {"name": "r²SCAN, from the harmonic vibrations at Γ and the Born charges", "program": "dft", "known_error": "In our tests of r²SCAN on 200 measured infrared and Raman lines of 41 crystals, half of the frequencies were within 1.6% and nine in ten within 7%, soft ones worst, but no intensity was compared with a measurement."}, "notes": ["By symmetry, the optical modes are 19Ag + 17Bg, seen in Raman spectra alone; and 14Au + 19Bu, seen in infrared spectra alone.", "Only a few kinds of bond are examined in naming a mode's motion, so it may also stretch others.", "The lines are at their harmonic, transverse frequencies. Stability away from Γ wasn't calculated. Intensities are areas, averaged over directions and for a mole of the formula as it's written. A relative one has the largest as 100, and is null where symmetry forbids the line. Brackets give the direction of the field that is absorbed. Only the main shares of the kinetic energy are given.", "The values leave out spin–orbit coupling.", "The remaining notes are on the crystal's structure and ground state.", "In a wide-gap oxide of Ti, V, Nb, Ta, Mo or W, the gap in r²SCAN is typically 0 to 15% below the measured edge of absorption, by our tests."], "structure": {"cell": {"a": 10.39, "b": 10.941, "c": 7.682, "beta": 126.03}, "sites": [["Rb", "4i", 0.1853, 0, 0.5322], ["La", "4g", 0, 0.1973, 0], ["W", "4h", 0, 0.3369, 0.5], ["W", "4i", 0.3024, 0, 0.0672], ["O", "4i", 0.0836, 0, 0.9084], ["O", "4i", 0.4859, 0, 0.6547], ["O", "8j", 0.0438, 0.2389, 0.3571], ["O", "8j", 0.1667, 0.3745, 0.0519], ["O", "8j", 0.2154, 0.3743, 0.7307]], "relaxed_in": "r²SCAN", "starting_structure": "a measured one from the Crystallography Open Database"}, "values": {"infrared_active_lines": 33, "strongest_line_cm-1": 573, "its_intensity_km_per_mol": 2382, "total_intensity_km_per_mol": 10684, "highest_polar_longitudinal_frequency_cm-1": 943, "lines": [{"frequency_cm-1": 44, "symmetry": "Bg", "relative_intensity": null, "raman_active": true, "kinetic_energy": "Rb 54%, La 19%, O 18%"}, {"frequency_cm-1": 62, "symmetry": "Bg", "relative_intensity": null, "raman_active": true, "kinetic_energy": "W 48%, La 22%, Rb 22%"}, {"frequency_cm-1": 79, "symmetry": "Bg", "relative_intensity": null, "raman_active": true, "kinetic_energy": "W 52%, La 29%"}, {"frequency_cm-1": 81, "symmetry": "Ag", "relative_intensity": null, "raman_active": true, "kinetic_energy": "W 54%, La 35%"}, {"frequency_cm-1": 83, "symmetry": "Au (∥ b)", "relative_intensity": 0, "raman_active": false, "kinetic_energy": "Rb 82%"}, {"frequency_cm-1": 84, "symmetry": "Bu (⊥ b)", "relative_intensity": 0, "raman_active": false, "kinetic_energy": "Rb 49%, W 24%, La 18%"}, {"frequency_cm-1": 97, "symmetry": "Ag", "relative_intensity": null, "raman_active": true, "kinetic_energy": "Rb 86%"}, {"frequency_cm-1": 104, "symmetry": "Bu (⊥ b)", "relative_intensity": 0, "raman_active": false, "kinetic_energy": "W 43%, Rb 34%, O 18%"}, {"frequency_cm-1": 105, "symmetry": "Bg", "relative_intensity": null, "raman_active": true, "kinetic_energy": "O 49%, La 38%"}, {"frequency_cm-1": 106, "symmetry": "Bg", "relative_intensity": null, "raman_active": true, "kinetic_energy": "W 44%, La 37%, O 20%"}, {"frequency_cm-1": 114, "symmetry": "Ag", "relative_intensity": null, "raman_active": true, "kinetic_energy": "Rb 91%"}, {"frequency_cm-1": 114, "symmetry": "Au (∥ b)", "relative_intensity": 7, "raman_active": false, "kinetic_energy": "W 48%, La 36%"}, {"frequency_cm-1": 116, "symmetry": "Bu (⊥ b)", "relative_intensity": 7, "raman_active": false, "kinetic_energy": "Rb 33%, La 33%, W 25%"}, {"frequency_cm-1": 120, "symmetry": "Bu (⊥ b)", "relative_intensity": 0, "raman_active": false, "kinetic_energy": "Rb 50%, La 32%"}, {"frequency_cm-1": 127, "symmetry": "Ag", "relative_intensity": null, "raman_active": true, "kinetic_energy": "W 71%, O 18%"}, {"frequency_cm-1": 139, "symmetry": "Bg", "relative_intensity": null, "raman_active": true, "kinetic_energy": "W 37%, La 30%, O 25%"}, {"frequency_cm-1": 141, "symmetry": "Bu (⊥ b)", "relative_intensity": 18, "raman_active": false, "kinetic_energy": "La 60%, W 22%"}, {"frequency_cm-1": 147, "symmetry": "Au (∥ b)", "relative_intensity": 5, "raman_active": false, "kinetic_energy": "W 43%, La 33%, O 23%"}, {"frequency_cm-1": 155, "symmetry": "Bu (⊥ b)", "relative_intensity": 2, "raman_active": false, "kinetic_energy": "O 76%, W 19%"}, {"frequency_cm-1": 156, "symmetry": "Ag", "relative_intensity": null, "raman_active": true, "kinetic_energy": "La 51%, W 23%, O 18%"}, {"frequency_cm-1": 167, "symmetry": "Bg", "relative_intensity": null, "raman_active": true, "kinetic_energy": "O 87%"}, {"frequency_cm-1": 181, "symmetry": "Ag", "relative_intensity": null, "raman_active": true, "kinetic_energy": "W 66%, O 29%"}, {"frequency_cm-1": 188, "symmetry": "Bg", "relative_intensity": null, "raman_active": true, "kinetic_energy": "O 90%"}, {"frequency_cm-1": 189, "symmetry": "Au (∥ b)", "relative_intensity": 0, "raman_active": false, "kinetic_energy": "O 94%"}, {"frequency_cm-1": 204, "symmetry": "Bu (⊥ b)", "relative_intensity": 0, "raman_active": false, "kinetic_energy": "O 53%, W 39%"}, {"frequency_cm-1": 211, "symmetry": "Bg", "relative_intensity": null, "raman_active": true, "kinetic_energy": "O 52%, W 35%"}, {"frequency_cm-1": 215, "symmetry": "Au (∥ b)", "relative_intensity": 4, "raman_active": false, "kinetic_energy": "O 92%"}, {"frequency_cm-1": 233, "symmetry": "Bu (⊥ b)", "relative_intensity": 2, "raman_active": false, "kinetic_energy": "O 70%, W 26%"}, {"frequency_cm-1": 235, "symmetry": "Ag", "relative_intensity": null, "raman_active": true, "kinetic_energy": "O 84%"}, {"frequency_cm-1": 246, "symmetry": "Au (∥ b)", "relative_intensity": 3, "raman_active": false, "kinetic_energy": "O 98%"}, {"frequency_cm-1": 255, "symmetry": "Bg", "relative_intensity": null, "raman_active": true, "kinetic_energy": "O 82%, W 15%"}, {"frequency_cm-1": 276, "symmetry": "Ag", "relative_intensity": null, "raman_active": true, "kinetic_energy": "O 91%"}, {"frequency_cm-1": 282, "symmetry": "Bu (⊥ b)", "relative_intensity": 8, "raman_active": false, "kinetic_energy": "O 78%, W 22%"}, {"frequency_cm-1": 308, "symmetry": "Bg", "relative_intensity": null, "raman_active": true, "kinetic_energy": "O 98%"}, {"frequency_cm-1": 314, "symmetry": "Bu (⊥ b)", "relative_intensity": 9, "raman_active": false, "kinetic_energy": "O 95%"}, {"frequency_cm-1": 322, "symmetry": "Au (∥ b)", "relative_intensity": 19, "raman_active": false, "kinetic_energy": "O 93%"}, {"frequency_cm-1": 328, "symmetry": "Ag", "relative_intensity": null, "raman_active": true, "kinetic_energy": "O 96%"}, {"frequency_cm-1": 350, "symmetry": "Ag", "relative_intensity": null, "raman_active": true, "kinetic_energy": "O 90%"}, {"frequency_cm-1": 353, "symmetry": "Au (∥ b)", "relative_intensity": 0, "raman_active": false, "kinetic_energy": "O 94%"}, {"frequency_cm-1": 359, "symmetry": "Bu (⊥ b)", "relative_intensity": 5, "raman_active": false, "kinetic_energy": "O 94%"}, {"frequency_cm-1": 368, "symmetry": "Bg", "relative_intensity": null, "raman_active": true, "kinetic_energy": "O 97%"}, {"frequency_cm-1": 378, "symmetry": "Bu (⊥ b)", "relative_intensity": 29, "raman_active": false, "kinetic_energy": "O 81%, W 19%"}, {"frequency_cm-1": 385, "symmetry": "Au (∥ b)", "relative_intensity": 31, "raman_active": false, "kinetic_energy": "O 92%"}, {"frequency_cm-1": 389, "symmetry": "Au (∥ b)", "relative_intensity": 4, "raman_active": false, "kinetic_energy": "O 96%"}, {"frequency_cm-1": 390, "symmetry": "Bg", "relative_intensity": null, "raman_active": true, "kinetic_energy": "O 92%"}, {"frequency_cm-1": 393, "symmetry": "Bu (⊥ b)", "relative_intensity": 10, "raman_active": false, "kinetic_energy": "O 97%"}, {"frequency_cm-1": 393, "symmetry": "Ag", "relative_intensity": null, "raman_active": true, "kinetic_energy": "O 96%"}, {"frequency_cm-1": 405, "symmetry": "Ag", "relative_intensity": null, "raman_active": true, "kinetic_energy": "O 93%"}, {"frequency_cm-1": 427, "symmetry": "Ag", "relative_intensity": null, "raman_active": true, "kinetic_energy": "O 95%"}, {"frequency_cm-1": 452, "symmetry": "Bu (⊥ b)", "relative_intensity": 10, "raman_active": false, "kinetic_energy": "O 95%"}, {"frequency_cm-1": 481, "symmetry": "Au (∥ b)", "relative_intensity": 0, "raman_active": false, "kinetic_energy": "O 100%"}, {"frequency_cm-1": 482, "symmetry": "Bg", "relative_intensity": null, "raman_active": true, "kinetic_energy": "O 99%"}, {"frequency_cm-1": 530, "symmetry": "Ag", "relative_intensity": null, "raman_active": true, "kinetic_energy": "O 100%"}, {"frequency_cm-1": 573, "symmetry": "Bu (⊥ b)", "relative_intensity": 100, "raman_active": false, "kinetic_energy": "O 90%", "motion": "stretches W–O"}, {"frequency_cm-1": 573, "symmetry": "Bg", "relative_intensity": null, "raman_active": true, "kinetic_energy": "O 94%", "motion": "stretches W–O"}, {"frequency_cm-1": 620, "symmetry": "Ag", "relative_intensity": null, "raman_active": true, "kinetic_energy": "O 95%", "motion": "stretches W–O"}, {"frequency_cm-1": 636, "symmetry": "Bu (⊥ b)", "relative_intensity": 1, "raman_active": false, "kinetic_energy": "O 97%", "motion": "stretches W–O"}, {"frequency_cm-1": 687, "symmetry": "Ag", "relative_intensity": null, "raman_active": true, "kinetic_energy": "O 96%", "motion": "stretches W–O"}, {"frequency_cm-1": 706, "symmetry": "Bu (⊥ b)", "relative_intensity": 28, "raman_active": false, "kinetic_energy": "O 94%", "motion": "stretches W–O"}, {"frequency_cm-1": 707, "symmetry": "Au (∥ b)", "relative_intensity": 2, "raman_active": false, "kinetic_energy": "O 96%", "motion": "stretches W–O"}, {"frequency_cm-1": 737, "symmetry": "Ag", "relative_intensity": null, "raman_active": true, "kinetic_energy": "O 92%", "motion": "stretches W–O"}, {"frequency_cm-1": 790, "symmetry": "Bg", "relative_intensity": null, "raman_active": true, "kinetic_energy": "O 90%", "motion": "stretches W–O"}, {"frequency_cm-1": 803, "symmetry": "Bu (⊥ b)", "relative_intensity": 63, "raman_active": false, "kinetic_energy": "O 89%", "motion": "stretches W–O"}, {"frequency_cm-1": 805, "symmetry": "Bg", "relative_intensity": null, "raman_active": true, "kinetic_energy": "O 90%", "motion": "stretches W–O"}, {"frequency_cm-1": 819, "symmetry": "Au (∥ b)", "relative_intensity": 43, "raman_active": false, "kinetic_energy": "O 92%", "motion": "stretches W–O"}, {"frequency_cm-1": 886, "symmetry": "Ag", "relative_intensity": null, "raman_active": true, "kinetic_energy": "O 98%", "motion": "stretches W–O"}, {"frequency_cm-1": 893, "symmetry": "Bu (⊥ b)", "relative_intensity": 12, "raman_active": false, "kinetic_energy": "O 98%", "motion": "stretches W–O"}, {"frequency_cm-1": 896, "symmetry": "Au (∥ b)", "relative_intensity": 23, "raman_active": false, "kinetic_energy": "O 98%", "motion": "stretches W–O"}, {"frequency_cm-1": 920, "symmetry": "Ag", "relative_intensity": null, "raman_active": true, "kinetic_energy": "O 96%", "motion": "stretches W–O"}]}, "ground_state": {"method": "r²SCAN", "program": "dft", "energy_above_hull_meV_per_atom": 0, "magnetic_order": "none"}, "notes_on_the_results": {"notes": ["The Born charges, as means over directions and each element's atoms, are 1.34 for Rb, 5.05 for La, 5.38 for W and −2.14 for O. A line's dipole needn't follow from the mean Born charges, since their principal values run from 4.49 to 6.72 for W and from −4.07 to −0.75 for O."]}, "run_times": {"this_property": ["r²SCAN DFPT Γ-point phonons, permittivity and Born charges with their ground state (24 atoms, 3×3×3 k-mesh, further k-points of its own for the field's response): 6 s on one H100 GPU."]}}